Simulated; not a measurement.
{"series": "the reactions of one O vacancy (at O102, a vacancy of O) in a stack of amorphous HfO₂ on amorphous In₃GaZn₂O₈, by the reagent", "what_changes": "the reagent", "about": "These values are gathered from the members' own records, and the series may have further members that aren't given here. A pair of members is compared in the methods that have both. The methods disagree on it if two put it in opposite orders, each by more than any stated margin, and it's otherwise too close to tell if one is within that margin. Signs are counted likewise. A percentage is null where the mean size is within the margin. Agreement between methods doesn't show that they're right.", "quantities": [{"quantity": "the barrier from the start, in eV", "methods_and_checks": [{"for": ["H that leaves", "a proton that strips its H"], "about": "Plane-wave PAW DFT, with waves that fade out about a cutoff of 510 eV and end at 561, the one k-point (¼, ¼, ¼) and 0.01 eV of Gaussian smearing. A learned potential proposed each route, and r²SCAN and HSE06 each relaxed its ends and its elastic band, unless a member's note says otherwise. The other hybrids are single points on HSE06's path, and the other functionals on r²SCAN's. Each member has its own lowest route, so the partner atoms can differ, as well as what the series changes. A route has a start and an end. Each is this route's own local minimum, with the reactants or the products side by side, and their lowest form can lie well under it. Against 10 measured activation energies of H₂'s reaction with dangling bonds and of the H's loss, with zero-point terms, HSE06 was 0.35 eV off on average (16% of their size). That missed our marks, but beat predicting no change between like cases. The others' mean misses were: HISS 0.36 eV (17%), r²SCAN 0.39 eV (18%). At the Si and Ge of a channel, its barriers counted from H₂ in the gas were on average 0.33 eV too low (21%), and its energies to free an H atom 0.48 eV too high (18%). Some of the measured barriers count from H₂ dissolved in the oxide, which could move that first error by 0.1 eV (6%) either way. Those are all in Si, SiGe, SiC or SiO₂, and no other material's, passivant's or step's energy was checked."}, {"for": ["H₂"], "about": "Plane-wave PAW DFT, with waves that fade out about a cutoff of 510 eV and end at 561, the one k-point (¼, ¼, ¼) and 0.01 eV of Gaussian smearing. A learned potential proposed each route, and r²SCAN and HSE06 each relaxed its ends and its elastic band, unless a member's note says otherwise. The other hybrids are single points on HSE06's path, and the other functionals on r²SCAN's. Each member has its own lowest route, so the partner atoms can differ, as well as what the series changes. A route has a start and an end. Each is this route's own local minimum, with the reactants or the products side by side, and their lowest form can lie well under it. A site alone was relaxed once from the clean stack's structure, with no search for lower forms. Against 10 measured activation energies of H₂'s reaction with dangling bonds and of the H's loss, with zero-point terms, HSE06 was 0.35 eV off on average (16% of their size). That missed our marks, but beat predicting no change between like cases. The others' mean misses were: HISS 0.36 eV (17%), r²SCAN 0.39 eV (18%). At the Si and Ge of a channel, its barriers counted from H₂ in the gas were on average 0.33 eV too low (21%), and its energies to free an H atom 0.48 eV too high (18%). Some of the measured barriers count from H₂ dissolved in the oxide, which could move that first error by 0.1 eV (6%) either way. Those are all in Si, SiGe, SiC or SiO₂, and no other material's, passivant's or step's energy was checked."}], "members": [{"member": "H that leaves", "note": "The step is H in the O vacancy → the vacancy + H on a nearby anion, in a cell of charge +1. In r²SCAN another route's start, with the reactants placed otherwise, lies 0.10 eV under this one's, so the barrier from there is that much higher. In r²SCAN another route's end, with the products placed otherwise, lies 0.51 eV under this one's, so the barrier from there is that much higher.", "HSE06": 1.15, "HISS": 1.44, "r²SCAN": 1.07}, {"member": "H₂", "note": "The step is the O vacancy + H₂ → 2 H on its cations. The two paths differ in whether In27–O207, Zn49–O99, In13–O231, In27–O240, In32–O233, In36–O181, In36–O222 and Zn53–O99 change, so some of the functionals' spread may come from that.", "HSE06": 0.68, "HISS": 0.7, "r²SCAN": 0.64, "r²SCAN+rVV10": 0.65, "RPBE": 0.74}, {"member": "a proton that strips its H", "note": "The step is H in the O vacancy + H on a nearby anion → the vacancy + H₂, in a cell of charge +2. In HSE06 O220 has left its own site at the end, and lies 0.9 Å from the vacancy's. So the vacancy has moved, and the energies that use the end include that move. In r²SCAN another route's start, with the reactants placed otherwise, lies 0.09 eV under this one's, so the barrier from there is that much higher.", "HSE06": 0.65, "HISS": 0.71, "r²SCAN": 0.54}], "agreement": {"margin": 0.05, "all methods": {"on_each_member's_sign": {"agree": 3, "disagree": 0}, "on_each_pair's_order": {"agree": 2, "disagree": 0, "too_close_to_tell": 1}}, "HISS against HSE06": {"on_each_member's_sign": {"agree": 3, "disagree": 0}, "on_each_pair's_order": {"agree": 2, "disagree": 0, "too_close_to_tell": 1}, "mean_difference": 0.123, "mean_absolute_difference_as_percent_of_the_mean_size": 14.9, "mean_absolute_difference_in_changes_between_members_as_percent_of_their_mean_size": 54.0}, "r²SCAN against HSE06": {"on_each_member's_sign": {"agree": 3, "disagree": 0}, "on_each_pair's_order": {"agree": 2, "disagree": 0, "too_close_to_tell": 1}, "mean_difference": -0.0767, "mean_absolute_difference_as_percent_of_the_mean_size": 9.3, "mean_absolute_difference_in_changes_between_members_as_percent_of_their_mean_size": 14.0}}}, {"quantity": "the reverse barrier, in eV", "methods_and_checks": [{"for": ["H that leaves", "a proton that strips its H"], "about": "Plane-wave PAW DFT, with waves that fade out about a cutoff of 510 eV and end at 561, the one k-point (¼, ¼, ¼) and 0.01 eV of Gaussian smearing. A learned potential proposed each route, and r²SCAN and HSE06 each relaxed its ends and its elastic band, unless a member's note says otherwise. The other hybrids are single points on HSE06's path, and the other functionals on r²SCAN's. Each member has its own lowest route, so the partner atoms can differ, as well as what the series changes. A route has a start and an end. Each is this route's own local minimum, with the reactants or the products side by side, and their lowest form can lie well under it. Against 10 measured activation energies of H₂'s reaction with dangling bonds and of the H's loss, with zero-point terms, HSE06 was 0.35 eV off on average (16% of their size). That missed our marks, but beat predicting no change between like cases. The others' mean misses were: HISS 0.36 eV (17%), r²SCAN 0.39 eV (18%). At the Si and Ge of a channel, its barriers counted from H₂ in the gas were on average 0.33 eV too low (21%), and its energies to free an H atom 0.48 eV too high (18%). Some of the measured barriers count from H₂ dissolved in the oxide, which could move that first error by 0.1 eV (6%) either way. Those are all in Si, SiGe, SiC or SiO₂, and no other material's, passivant's or step's energy was checked."}, {"for": ["H₂"], "about": "Plane-wave PAW DFT, with waves that fade out about a cutoff of 510 eV and end at 561, the one k-point (¼, ¼, ¼) and 0.01 eV of Gaussian smearing. A learned potential proposed each route, and r²SCAN and HSE06 each relaxed its ends and its elastic band, unless a member's note says otherwise. The other hybrids are single points on HSE06's path, and the other functionals on r²SCAN's. Each member has its own lowest route, so the partner atoms can differ, as well as what the series changes. A route has a start and an end. Each is this route's own local minimum, with the reactants or the products side by side, and their lowest form can lie well under it. A site alone was relaxed once from the clean stack's structure, with no search for lower forms. Against 10 measured activation energies of H₂'s reaction with dangling bonds and of the H's loss, with zero-point terms, HSE06 was 0.35 eV off on average (16% of their size). That missed our marks, but beat predicting no change between like cases. The others' mean misses were: HISS 0.36 eV (17%), r²SCAN 0.39 eV (18%). At the Si and Ge of a channel, its barriers counted from H₂ in the gas were on average 0.33 eV too low (21%), and its energies to free an H atom 0.48 eV too high (18%). Some of the measured barriers count from H₂ dissolved in the oxide, which could move that first error by 0.1 eV (6%) either way. Those are all in Si, SiGe, SiC or SiO₂, and no other material's, passivant's or step's energy was checked."}], "members": [{"member": "H that leaves", "note": "The step is H in the O vacancy → the vacancy + H on a nearby anion, in a cell of charge +1. In r²SCAN another route's start, with the reactants placed otherwise, lies 0.10 eV under this one's, so the barrier from there is that much higher. In r²SCAN another route's end, with the products placed otherwise, lies 0.51 eV under this one's, so the barrier from there is that much higher.", "HSE06": 0.96, "HISS": 1.05, "r²SCAN": 0.76}, {"member": "H₂", "note": "The step is the O vacancy + H₂ → 2 H on its cations. The two paths differ in whether In27–O207, Zn49–O99, In13–O231, In27–O240, In32–O233, In36–O181, In36–O222 and Zn53–O99 change, so some of the functionals' spread may come from that.", "HSE06": 1.13, "HISS": 1.2, "r²SCAN": 1.16, "r²SCAN+rVV10": 1.16, "RPBE": 1.15}, {"member": "a proton that strips its H", "note": "The step is H in the O vacancy + H on a nearby anion → the vacancy + H₂, in a cell of charge +2. In HSE06 O220 has left its own site at the end, and lies 0.9 Å from the vacancy's. So the vacancy has moved, and the energies that use the end include that move. In r²SCAN another route's start, with the reactants placed otherwise, lies 0.09 eV under this one's, so the barrier from there is that much higher.", "HSE06": 0.09, "HISS": 0.16, "r²SCAN": 0.07}], "agreement": {"margin": 0.05, "all methods": {"on_each_member's_sign": {"agree": 3, "disagree": 0}, "on_each_pair's_order": {"agree": 3, "disagree": 0}}, "HISS against HSE06": {"on_each_member's_sign": {"agree": 3, "disagree": 0}, "on_each_pair's_order": {"agree": 3, "disagree": 0}, "mean_difference": 0.0767, "mean_absolute_difference_as_percent_of_the_mean_size": 10.6, "mean_absolute_difference_in_changes_between_members_as_percent_of_their_mean_size": 1.9}, "r²SCAN against HSE06": {"on_each_member's_sign": {"agree": 3, "disagree": 0}, "on_each_pair's_order": {"agree": 3, "disagree": 0}, "mean_difference": -0.0633, "mean_absolute_difference_as_percent_of_the_mean_size": 11.5, "mean_absolute_difference_in_changes_between_members_as_percent_of_their_mean_size": 22.1}}}, {"quantity": "the reaction energy, in eV", "methods_and_checks": [{"for": ["H that leaves", "a proton that strips its H"], "about": "Plane-wave PAW DFT, with waves that fade out about a cutoff of 510 eV and end at 561, the one k-point (¼, ¼, ¼) and 0.01 eV of Gaussian smearing. A learned potential proposed each route, and r²SCAN and HSE06 each relaxed its ends and its elastic band, unless a member's note says otherwise. The other hybrids are single points on HSE06's path, and the other functionals on r²SCAN's. Each member has its own lowest route, so the partner atoms can differ, as well as what the series changes. A route has a start and an end. Each is this route's own local minimum, with the reactants or the products side by side, and their lowest form can lie well under it. Against 10 measured activation energies of H₂'s reaction with dangling bonds and of the H's loss, with zero-point terms, HSE06 was 0.35 eV off on average (16% of their size). That missed our marks, but beat predicting no change between like cases. The others' mean misses were: HISS 0.36 eV (17%), r²SCAN 0.39 eV (18%). At the Si and Ge of a channel, its barriers counted from H₂ in the gas were on average 0.33 eV too low (21%), and its energies to free an H atom 0.48 eV too high (18%). Some of the measured barriers count from H₂ dissolved in the oxide, which could move that first error by 0.1 eV (6%) either way. Those are all in Si, SiGe, SiC or SiO₂, and no other material's, passivant's or step's energy was checked."}, {"for": ["H₂"], "about": "Plane-wave PAW DFT, with waves that fade out about a cutoff of 510 eV and end at 561, the one k-point (¼, ¼, ¼) and 0.01 eV of Gaussian smearing. A learned potential proposed each route, and r²SCAN and HSE06 each relaxed its ends and its elastic band, unless a member's note says otherwise. The other hybrids are single points on HSE06's path, and the other functionals on r²SCAN's. Each member has its own lowest route, so the partner atoms can differ, as well as what the series changes. A route has a start and an end. Each is this route's own local minimum, with the reactants or the products side by side, and their lowest form can lie well under it. A site alone was relaxed once from the clean stack's structure, with no search for lower forms. Against 10 measured activation energies of H₂'s reaction with dangling bonds and of the H's loss, with zero-point terms, HSE06 was 0.35 eV off on average (16% of their size). That missed our marks, but beat predicting no change between like cases. The others' mean misses were: HISS 0.36 eV (17%), r²SCAN 0.39 eV (18%). At the Si and Ge of a channel, its barriers counted from H₂ in the gas were on average 0.33 eV too low (21%), and its energies to free an H atom 0.48 eV too high (18%). Some of the measured barriers count from H₂ dissolved in the oxide, which could move that first error by 0.1 eV (6%) either way. Those are all in Si, SiGe, SiC or SiO₂, and no other material's, passivant's or step's energy was checked."}], "members": [{"member": "H that leaves", "note": "The step is H in the O vacancy → the vacancy + H on a nearby anion, in a cell of charge +1. In r²SCAN another route's start, with the reactants placed otherwise, lies 0.10 eV under this one's, so the barrier from there is that much higher. In r²SCAN another route's end, with the products placed otherwise, lies 0.51 eV under this one's, so the barrier from there is that much higher.", "HSE06": 0.19, "HISS": 0.39, "r²SCAN": 0.31}, {"member": "H₂", "note": "The step is the O vacancy + H₂ → 2 H on its cations. The two paths differ in whether In27–O207, Zn49–O99, In13–O231, In27–O240, In32–O233, In36–O181, In36–O222 and Zn53–O99 change, so some of the functionals' spread may come from that.", "HSE06": -0.45, "HISS": -0.5, "r²SCAN": -0.53, "r²SCAN+rVV10": -0.51, "RPBE": -0.41}, {"member": "a proton that strips its H", "note": "The step is H in the O vacancy + H on a nearby anion → the vacancy + H₂, in a cell of charge +2. In HSE06 O220 has left its own site at the end, and lies 0.9 Å from the vacancy's. So the vacancy has moved, and the energies that use the end include that move. In r²SCAN another route's start, with the reactants placed otherwise, lies 0.09 eV under this one's, so the barrier from there is that much higher.", "HSE06": 0.57, "HISS": 0.56, "r²SCAN": 0.47}], "agreement": {"margin": 0.05, "all methods": {"on_each_member's_sign": {"agree": 3, "disagree": 0}, "on_each_pair's_order": {"agree": 3, "disagree": 0}}, "HISS against HSE06": {"on_each_member's_sign": {"agree": 3, "disagree": 0}, "on_each_pair's_order": {"agree": 3, "disagree": 0}, "mean_difference": 0.0467, "mean_absolute_difference_as_percent_of_the_mean_size": 21.5, "mean_absolute_difference_in_changes_between_members_as_percent_of_their_mean_size": 24.5}, "r²SCAN against HSE06": {"on_each_member's_sign": {"agree": 3, "disagree": 0}, "on_each_pair's_order": {"agree": 3, "disagree": 0}, "mean_difference": -0.02, "mean_absolute_difference_as_percent_of_the_mean_size": 24.8, "mean_absolute_difference_in_changes_between_members_as_percent_of_their_mean_size": 21.6}}}]}